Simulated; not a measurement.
{"formula": "SrPt2Sb2", "space_group": "P4/nmm", "property": "dilute substitutional solute", "of": {"solute": "Cu"}, "method": {"name": "r²SCAN supercell, relaxed in a fixed cell and corrected for its strain", "program": "dft", "known_error": "In pure non-magnetic metals, plain r²SCAN missed 22 measured heats of solution by 0.13 eV on average and up to 0.5, 32 changes of volume by 0.6 Å³ and up to 3.8, with transition metals' the worst, and 18 bindings with a vacancy by 0.07 eV and up to 0.2, and all three heats at saturation were 0.3 to 0.7 eV too high; no compound was checked."}, "notes": ["One atom of Cu took the place of one of Sb or Pt or Sr in a supercell of 50 atoms that repeats every 10.5 Å, and the atoms were relaxed in the fixed cell. Each of five unlike sites was calculated.", "An element's sites are numbered in the order in which the structure lists them.", "The values leave out spin–orbit coupling."], "structure": {"origin_choice": 2, "cell": {"a": 4.71, "c": 10.55}, "sites": [["Sr", "2c", 0.25, 0.25, 0.2402], ["Pt", "2a", 0.75, 0.25, 0], ["Pt", "2c", 0.25, 0.25, 0.6239], ["Sb", "2b", 0.75, 0.25, 0.5], ["Sb", "2c", 0.25, 0.25, 0.8743]], "relaxed_in": "r²SCAN", "starting_structure": "a calculated one from the Materials Cloud three-dimensional crystals database, as copied in the data set Massive Atomic Diversity"}, "values": {"heat_of_solution_from_its_element_eV": null, "heat_of_solution_at_saturation_eV": null, "change_of_volume_Å3_per_solute_atom": null}, "ground_state": {"method": "r²SCAN", "program": "dft", "energy_above_hull_meV_per_atom": 2, "magnetic_order": "none"}, "notes_on_the_results": {"notes": ["With the Cu on Sb1, a check fails. The crystal itself has a lower form, into which the defect lets it relax. With the atom put back, the supercell of 50 atoms relaxes to 6 meV per atom under the crystal, or 0.29 eV in all. There Pt has moved furthest, by 0.24 Å, and to within 0.1 Å the space group is P2_1/m. In a metal, so small a gain may come from the sampling of k-points. With the Cu on Pt1 or Pt2, a check fails. The crystal itself has a lower form, into which the defect lets it relax. With the atom put back, the supercell of 50 atoms relaxes to 6 meV per atom under the crystal, or 0.29 eV in all. There Pt has moved furthest, by 0.23 Å, and to within 0.1 Å the space group is P2_1/m. In a metal, so small a gain may come from the sampling of k-points. So the numbers below are only as calculated, and none counts as a value.", "Its heat of solution on Sb1 is −0.03 eV, counted from fcc Cu (space group Fm-3m), so dissolving it gives off heat. That is for the growth of the host that favours the solute most, with a chemical potential, counted from the element at 0 K, of −0.70 eV for Sb, in equilibrium with solid SrPt₃ from OQMD, solid SrPt₄Sb₆ (structure by analogy) and solid SrPtSb from Alexandria. The heat would be 0.46 eV on Pt1, 0.79 eV on Pt2, 1.07 eV on Sb2 and 1.60 eV on Sr, in the growth that favours each. At saturation the heat on Sb1 is 0.16 eV, with chemical potentials, counted from the elements at 0 K, of −0.20 eV for Cu and −0.70 eV for Sb, in equilibrium with solid SrPt₃ from OQMD, solid SrPt₄Sb₆ (structure by analogy), solid SrPtSb from Alexandria and solid SrPt₃Cu₂ from OQMD. That heat depends on how stable solid SrPt₃, solid SrPt₄Sb₆, solid SrPtSb and solid SrPt₃Cu₂ really are, for which only a predicted structure was used. The higher the heat at saturation, the less dissolves.", "With the Cu on Sb1, relaxing moves the nearest atoms: 4 Pt by 0.02 Å inwards on average. The Cu ends 0.03 Å off the site, and as nearest neighbours has 4 Pt at 2.68 Å and 1 Sb at 3.16 Å. By the cell's stress and the host's bulk modulus, each atom of Cu would shrink the crystal by 13.2 Å³, or 56% of a mean atom's volume. For the fixed cell's strain, 0.03 eV has been taken off its energy there. The solute is set against the supercell relaxed without it, which lies 0.29 eV under the undistorted crystal. The Cu has next to no moment.", "With the Cu on Sb2, a check fails. The crystal itself has a lower form, into which the defect lets it relax. With the atom put back, the supercell of 50 atoms relaxes to 6 meV per atom under the crystal, or 0.28 eV in all. There Pt has moved furthest, by 0.23 Å, and to within 0.1 Å the space group is P-1. In a metal, so small a gain may come from the sampling of k-points. With the Cu on Sr, a check fails. The crystal itself has a lower form, into which the defect lets it relax. With the atom put back, the supercell of 50 atoms relaxes to 6 meV per atom under the crystal, or 0.29 eV in all. There Pt has moved furthest, by 0.23 Å, and to within 0.1 Å the space group is P-1. In a metal, so small a gain may come from the sampling of k-points. That bears only on a much dearer site's figure.", "No site between the atoms was calculated. Each cell was relaxed again after the Cu had been pushed 0.3 Å off its place, so that no symmetry could hold it. That gained no more than 0.02 eV. A lower form may still have been missed. Zero-point motion and the entropy of vibrations are left out."]}, "run_times": {"this_property": ["Choice of a supercell: 3 s on 16 vCPUs (AMD EPYC).", "r²SCAN single point, 3 runs (10 atoms, 720 k-points): 80 s to 1.7 min each on 4 vCPUs, summing to 4.4 min.", "r²SCAN single point, 15 runs (50 atoms): from 87 s (18 k-points, spin-polarised) to 6.0 min (144 k-points) on 16 vCPUs, summing to 61 min.", "r²SCAN relaxation in a fixed cell, 15 runs (50 atoms, 18 k-points): from 63 s (5 steps) to 3.0 min (7 steps) on 16 vCPUs, summing to 25 min.", "Together these used 23 vCPU-hours.", "Its runs, timed or not, include those on the perfect crystal, but not any shared ones behind its elements' energies and its competing phases."]}}